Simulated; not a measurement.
{"formula": "Ba3ZnAl4", "space_group": "Pmmn", "property": "surface energy and work function", "of": {"face": "(1 0 0)", "termination": "Al, with Ba3ZnAl2 at 1.50 Å beneath it as cut"}, "method": {"name": "r²SCAN on a slab", "program": "dft", "known_error": "In our r²SCAN tests, work functions were 0.2 eV too low on average and up to 0.7 (37 faces of 16 crystals), and five elements' mean surface energies within 21% of measurement; compounds' are untested."}, "notes": ["The surface stress is rough: in our test on one face of a metal, it went from 0.8 to 1.9 N/m with the mesh and the thickness.", "The cut parts a slightly buckled plane of atoms, and a face that ends in the whole plane can have very different values.", "The cut breaks 19.8 Ba–Al (3.50 to 3.80 Å), 2.5 Al–Al (3.23 Å), 2.5 Ba–Ba (3.92 Å) and 2.5 Ba–Zn (3.25 Å) bonds per nm², for the two new faces together.", "The slab is bare and stoichiometric. A learned potential (PET-OMat) chose its cut and starting positions, from which r²SCAN relaxed it. A reconstruction may have been missed, and no other thickness was tried."], "caution": "Some of these results are doubtful; see the notes after them.", "structure": {"origin_choice": 2, "cell": {"a": 6.22, "b": 12.941, "c": 6.259}, "sites": [["Ba", "2a", 0.25, 0.25, 0.0268], ["Ba", "4e", 0.25, 0.5034, 0.6904], ["Zn", "2b", 0.25, 0.75, 0.8213], ["Al", "4e", 0.25, 0.6439, 0.1898], ["Al", "4f", 0.5094, 0.25, 0.5237]], "relaxed_in": "r²SCAN", "starting_structure": "a calculated one from the Alexandria database", "slab": {"atoms": 32, "thickness_A": 12.4, "surface_cell": {"a": 6.26, "b": 12.94, "gamma": 90.0}}}, "values": {"surface_energy_J_per_m2": 0.62, "work_function_eV": 2.82, "tensile_surface_stress_averaged_over_directions_N_per_m": 0.4, "outer_atoms_move_out_from_slab_middle_A": {"Al": -0.34}}, "ground_state": {"method": "r²SCAN", "program": "dft", "energy_above_hull_meV_per_atom": 18, "magnetic_order": "none"}, "notes_on_the_results": {"notes": ["Those differ slightly, which adds to the error of any difference between the runs, and can by itself fail a check."]}, "run_times": {"this_property": ["The learned potential PET-OMat, first guess at the structure, which DFT may not use (16 atoms): 18 s on 4 vCPUs (Intel Xeon).", "The learned potential PET-OMat, screening and relaxations of candidate slabs, 3 runs (at most 112 atoms): from 54 s (1 face) to 6.8 min (13 faces) on 16 vCPUs, summing to 9.3 min.", "r²SCAN relaxation in a fixed cell (16 atoms, 36 k-points, cell with vacuum, 5 steps): 68 s on 4 vCPUs (Intel Xeon 6975P-C).", "r²SCAN relaxation in a fixed cell, 3 runs (32 atoms, 18 k-points, cell with vacuum): from 51 s (7 steps) to 63 s (6 steps) on 16 vCPUs (Intel Xeon), summing to 2.9 min.", "r²SCAN single point (16 atoms, 81 k-points, cell with vacuum): 2.1 min on 4 vCPUs (Intel Xeon Platinum 8488C).", "r²SCAN single point, 2 runs (16 atoms): 66 s (495 k-points) and 2.0 min (486 k-points) on 4 vCPUs (Intel Xeon).", "r²SCAN single point, 4 runs: from 19 s to 50 s (both of those: 32 atoms, 45 k-points, cell with vacuum) on 16 vCPUs, summing to 2.3 min.", "Together these used 4.3 vCPU-hours.", "These runs were for 4 cuts of its faces together."]}}